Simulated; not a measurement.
{"formula": "W17O47", "space_group": "P2/m", "property": "surface energy and work function", "of": {"face": "(0 0 1)", "terminations": ["W, with O at 0.09 Å and O at 0.44 Å beneath it as cut", "O, with O at 0.23 Å and WO at 0.48 Å beneath it as cut"]}, "method": {"name": "r²SCAN on a slab", "program": "dft", "known_error": "In our r²SCAN tests, work functions were 0.2 eV too low on average and up to 0.7 (37 faces of 16 crystals), and five elements' mean surface energies within 21% of measurement; compounds' are untested."}, "notes": ["The surface stress is rough: in our test on one face of a metal, it went from 0.8 to 1.9 N/m with the mesh and the thickness.", "The cut breaks 10.7 W–O (1.87 to 2.11 Å) bonds per nm², for the two new faces together.", "The slab's two sides differ, so its energy and stress are their means, and any pair of numbers is in the order of the terminations.", "The slab's atoms weren't shaken in DFT, so any distortion that orders the orbitals at the face may have been missed. In our tests with a U on six faces whose ions have a choice of orbitals, shaking lowered two surface energies, by 12 and 23%.", "The slab is bare and stoichiometric. A learned potential (PET-OMat) chose its cut and starting positions, from which r²SCAN relaxed it, with its middle held. A reconstruction may have been missed, and no other thickness was tried.", "The values leave out spin–orbit coupling."], "caution": "Some of these results are doubtful; see the notes after them.", "values": {"mean_surface_energy_J_per_m2": 0.99, "work_function_eV": [5.16, 6.39], "mean_tensile_surface_stress_averaged_over_directions_N_per_m": 0.9, "outer_atoms_move_out_from_slab_middle_A": [{"W": -0.56}, {"O": -0.23}]}, "structure": {"cell": {"a": 12.332, "b": 3.787, "c": 18.867, "beta": 102.6}, "sites": [["W", "1a", 0, 0, 0], ["W", "2m", 0.0021, 0, 0.1938], ["W", "2m", 0.0788, 0, 0.6238], ["W", "2m", 0.2171, 0, 0.4663], ["W", "2m", 0.2586, 0, 0.785], ["W", "2m", 0.2816, 0, 0.9601], ["W", "2m", 0.3044, 0, 0.2903], ["W", "2m", 0.3911, 0, 0.6497], ["W", "2m", 0.4688, 0, 0.1448], ["O", "1b", 0, 0.5, 0], ["O", "2m", 0.0321, 0, 0.1028], ["O", "2m", 0.0717, 0, 0.3996], ["O", "2m", 0.0922, 0, 0.7337], ["O", "2m", 0.1212, 0, 0.5386], ["O", "2m", 0.1444, 0, 0.2457], ["O", "2m", 0.1581, 0, 0.9992], ["O", "2m", 0.1706, 0, 0.8612], ["O", "2m", 0.2434, 0, 0.6768], ["O", "2m", 0.2782, 0, 0.3841], ["O", "2m", 0.3384, 0, 0.5501], ["O", "2m", 0.3602, 0, 0.1945], ["O", "2m", 0.3715, 0, 0.8822], ["O", "2m", 0.3934, 0, 0.045], ["O", "2m", 0.4121, 0, 0.7638], ["O", "2m", 0.4583, 0, 0.3355], ["O", "2n", 0.0051, 0.5, 0.8053], ["O", "2n", 0.083, 0.5, 0.6294], ["O", "2n", 0.2176, 0.5, 0.4677], ["O", "2n", 0.2583, 0.5, 0.7843], ["O", "2n", 0.2852, 0.5, 0.9574], ["O", "2n", 0.3032, 0.5, 0.2855], ["O", "2n", 0.3877, 0.5, 0.6523], ["O", "2n", 0.4764, 0.5, 0.1422]], "relaxed_in": "r²SCAN", "starting_structure": "a calculated one from the Materials Project", "slab": {"atoms": 64, "thickness_A": 18.4, "surface_cell": {"a": 3.79, "b": 12.33, "gamma": 90.0}}}, "ground_state": {"method": "r²SCAN", "program": "dft", "energy_above_hull_meV_per_atom": 0, "magnetic_order": "none", "kind_of_order_is_decided_in_this_method": false}, "notes_on_the_results": {"notes": ["Relaxing moves O atoms by up to 2.6 Å, so the values are of a face that has rearranged, and may no longer end as it was cut.", "In r²SCAN+U (U = 3 eV on W) the crystal is a metal. Here it's relaxed and cut without the U, which our slabs keep only for closed shells, or for magnets with a clear gap. The slab's d or f electrons may still have settled in other orbitals than the crystal's, which isn't checked directly.", "The remaining notes are on the crystal's structure and ground state.", "The magnetic order is undecided, since the lowest states are too close to rank with confidence.", "The ground state's Fermi level lies about 1.0 eV above a gap of about 1.5 eV, with 8 electrons between them for every 64 atoms."]}, "run_times": {"this_property": ["The learned potential PET-OMat, first guess at the structure, which DFT may not use (64 atoms): 26 s on 4 vCPUs (AMD EPYC).", "The learned potential PET-OMat, screening and relaxations of candidate slabs, 4 runs: from 3.5 min (at most 112 atoms, 1 face) to 31 min (at most 200 atoms, 10 faces) on 16 vCPUs (AMD EPYC), summing to 42 min.", "r²SCAN relaxation in a fixed cell, 4 runs (cell with vacuum): from 89 s (64 atoms, 20 k-points, 9 steps) to 7.9 min (128 atoms, 20 k-points, 17 steps) on 16 vCPUs (AMD EPYC), summing to 13 min.", "r²SCAN single point, 7 runs: from 51 s (64 atoms, 45 k-points, cell with vacuum) to 2.2 min (64 atoms, 270 k-points) on 16 vCPUs (AMD EPYC), summing to 11 min.", "Together these used 18 vCPU-hours.", "These runs were for 4 cuts of its faces together."]}}